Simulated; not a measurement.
{"material": "amorphous Nb₀.₇Si₀.₃O₂.₃₅ on 4H-SiC", "family": "amorphous insulators on GaN and silicon carbide", "design": {"channel": "4H-SiC", "host": "Nb", "guest": "Si", "share": 0.3, "nitrogen": 0}, "what": "one periodic stack of amorphous Nb₀.₇Si₀.₃O₂.₃₅ and 4H-SiC(0001), with two interfaces", "formula": "Nb20C120H24O80Si129", "method": "Quenched from the melt with the learned potential PET-MAD, and partly relaxed in r²SCAN with the channel's inner planes held. The barriers use this stack's line-up, HSE06 edges for the channel, and dielectric-dependent PBE0 edges for the vibrating glass. The channel is two mirrored halves, whose backs are capped with hydrogen and face each other across a gap.", "check_against_measurements": {"summary": "Barriers for holes were compared with 18 photoemission values from three groups, mostly of simple oxides on GaN. A change of insulator within one group's values was 0.63 eV off, against 1.03 eV for predicting no change, but among the metal oxides alone it was hardly better than predicting no change. Barriers for electrons failed the same check (1.6 eV off, no better than no change), and oxynitrides, the interface's own dipole and the other properties are unchecked.", "properties": {"barrier for holes": {"bar": "missed, with an error in a change of 0.63 eV, where 0.5 was allowed and predicting no change gives 1.03", "least_change_taken_as_resolved": "0.65 eV"}}, "failed": {"barrier for electrons": "an error in a change of 1.63 eV, against a bar of 0.50 and 1.60 for predicting no change"}}, "known_limit": "Against 12 measured cases on GaN and SiC, ten of this method's conduction edges were within about 0.8 eV, as often high as low. MgO's was about 3 eV too low, and that of an oxide of Al and Ti 1.5 eV too high. So a change in the barrier for electrons between insulators was no better than predicting none.", "caveats": ["By our own rule, a cell is partly crystallised if its cations' strongest Bragg peak is over half a perfect crystal's. Glassy ones have 0.15 to 0.4 of it, and some lie between.", "The hybrid's gaps of these glasses can miss those of real films by about 2 eV either way. Silica's is 9.9 eV against a measured 8.9 (Afanas'ev and Stesmans, 2000), and MgO's barriers on GaN are 2.3 eV for holes and 0.1 for electrons, against a measured 1.2 and 2.8 (Supardan and colleagues, 2019)."], "quench_ps": 13.8, "partly_crystallised": false, "strongest_bragg_peak_of_the_cations": 0.272, "barriers_ev": {"electrons": -0.613, "holes": 3.188}, "r2scan_gap_at_one_k_point_ev": 0.979, "largest_force_left_ev_angstrom": 0.474, "structure_from_learned_potential": {"lattice_angstrom": [[9.228, 5.328, 0.0], [-9.228, 5.328, 0.0], [0.0, 0.0, 47.748]], "sites_fractional": [["Si", 0.0033, 0.5026, 0.5742], ["Si", 0.1696, 0.8362, 0.5752], ["Si", 0.9982, 0.005, 0.5743], ["Si", 0.1672, 0.3335, 0.5731], ["Si", 0.3293, 0.666, 0.5744], ["Si", 0.3334, 0.1706, 0.5736], ["Si", 0.5002, 0.5022, 0.5732], ["Si", 0.6622, 0.8355, 0.5737], ["Si", 0.4962, 0.0019, 0.5752], ["Si", 0.6685, 0.3439, 0.5765], ["Si", 0.8349, 0.6733, 0.573], ["Si", 0.8336, 0.1689, 0.5736], ["C", 0.1662, 0.669, 0.5604], ["C", 0.3326, 0.0037, 0.5609], ["C", 0.166, 0.1678, 0.5603], ["C", 0.3335, 0.5013, 0.5607], ["C", 0.4961, 0.8345, 0.561], ["C", 0.5019, 0.3364, 0.5608], ["C", 0.6662, 0.6696, 0.5605], ["C", 0.8306, 0.0009, 0.5604], ["C", 0.6661, 0.1726, 0.563], ["C", 0.8355, 0.5046, 0.5617], ["C", 0.0021, 0.8385, 0.5619], ["C", 0.0009, 0.3349, 0.5605], ["Si", 0.1667, 0.6672, 0.5214], ["Si", 0.3331, 0.0004, 0.5216], ["Si", 0.1664, 0.1666, 0.5211], ["Si", 0.3333, 0.5003, 0.5212], ["Si", 0.4989, 0.8335, 0.5216], ["Si", 0.5007, 0.3336, 0.5214], ["Si", 0.6664, 0.6672, 0.5211], ["Si", 0.8327, 0.0, 0.5212], ["Si", 0.6662, 0.168, 0.5222], ["Si", 0.8336, 0.5004, 0.5217], ["Si", 0.0008, 0.8344, 0.5217], ["Si", 0.0003, 0.3336, 0.5212], ["C", 0.1667, 0.5, 0.5081], ["C", 0.3333, 0.8333, 0.5081], ["C", 0.1667, 1.0, 0.5081], ["C", 0.3333, 0.3333, 0.5081], ["C", 0.5, 0.6667, 0.5081], ["C", 0.5, 0.1667, 0.5081], ["C", 0.6667, 0.5, 0.5081], ["C", 0.8333, 0.8333, 0.5081], ["C", 0.6667, 1.0, 0.5081], ["C", 0.8333, 0.3333, 0.5081], ["C", 0.0, 0.6667, 0.5081], ["C", 0.0, 0.1667, 0.5081], ["Si", 0.1667, 0.5, 0.4685], ["Si", 0.3333, 0.8333, 0.4685], ["Si", 0.1667, 1.0, 0.4685], ["Si", 0.3333, 0.3333, 0.4685], ["Si", 0.5, 0.6667, 0.4685], ["Si", 0.5, 0.1667, 0.4685], ["Si", 0.6667, 0.5, 0.4685], ["Si", 0.8333, 0.8333, 0.4685], ["Si", 0.6667, 1.0, 0.4685], ["Si", 0.8333, 0.3333, 0.4685], ["Si", 0.0, 0.6667, 0.4685], ["Si", 0.0, 0.1667, 0.4685], ["C", 0.1667, 0.6667, 0.4553], ["C", 0.3333, 0.0, 0.4553], ["C", 0.1667, 0.1667, 0.4553], ["C", 0.3333, 0.5, 0.4553], ["C", 0.5, 0.8333, 0.4553], ["C", 0.5, 0.3333, 0.4553], ["C", 0.6667, 0.6667, 0.4553], ["C", 0.8333, 0.0, 0.4553], ["C", 0.6667, 0.1667, 0.4553], ["C", 0.8333, 0.5, 0.4553], ["C", 0.0, 0.8333, 0.4553], ["C", 0.0, 0.3333, 0.4553], ["Si", 0.1667, 0.6667, 0.4157], ["Si", 0.3333, 0.0, 0.4157], ["Si", 0.1667, 0.1667, 0.4157], ["Si", 0.3333, 0.5, 0.4157], ["Si", 0.5, 0.8333, 0.4157], ["Si", 0.5, 0.3333, 0.4157], ["Si", 0.6667, 0.6667, 0.4157], ["Si", 0.8333, 0.0, 0.4157], ["Si", 0.6667, 0.1667, 0.4157], ["Si", 0.8333, 0.5, 0.4157], ["Si", 0.0, 0.8333, 0.4157], ["Si", 0.0, 0.3333, 0.4157], ["C", 1.0, 0.5, 0.4027], ["C", 0.1667, 0.8333, 0.4027], ["C", 0.0, 0.0, 0.4027], ["C", 0.1667, 0.3333, 0.4027], ["C", 0.3333, 0.6667, 0.4027], ["C", 0.3333, 0.1667, 0.4027], ["C", 0.5, 0.5, 0.4027], ["C", 0.6667, 0.8333, 0.4027], ["C", 0.5, 1.0, 0.4027], ["C", 0.6667, 0.3333, 0.4027], ["C", 0.8333, 0.6667, 0.4027], ["C", 0.8333, 0.1667, 0.4027], ["Si", 1.0, 0.5, 0.363], ["Si", 0.1667, 0.8333, 0.363], ["Si", 0.0, 0.0, 0.363], ["Si", 0.1667, 0.3333, 0.363], ["Si", 0.3333, 0.6667, 0.363], ["Si", 0.3333, 0.1667, 0.363], ["Si", 0.5, 0.5, 0.363], ["Si", 0.6667, 0.8333, 0.363], ["Si", 0.5, 1.0, 0.363], ["Si", 0.6667, 0.3333, 0.363], ["Si", 0.8333, 0.6667, 0.363], ["Si", 0.8333, 0.1667, 0.363], ["C", 0.1667, 0.6667, 0.3498], ["C", 0.3333, 0.0, 0.3498], ["C", 0.1667, 0.1667, 0.3498], ["C", 0.3333, 0.5, 0.3498], ["C", 0.5, 0.8333, 0.3498], ["C", 0.5, 0.3333, 0.3498], ["C", 0.6667, 0.6667, 0.3498], ["C", 0.8333, 0.0, 0.3498], ["C", 0.6667, 0.1667, 0.3498], ["C", 0.8333, 0.5, 0.3498], ["C", 0.0, 0.8333, 0.3498], ["C", 0.0, 0.3333, 0.3498], ["H", 0.1667, 0.6667, 0.3274], ["H", 0.3333, 0.0, 0.3274], ["H", 0.1667, 0.1667, 0.3274], ["H", 0.3333, 0.5, 0.3274], ["H", 0.5, 0.8333, 0.3274], ["H", 0.5, 0.3333, 0.3274], ["H", 0.6667, 0.6667, 0.3274], ["H", 0.8333, 0.0, 0.3274], ["H", 0.6667, 0.1667, 0.3274], ["H", 0.8333, 0.5, 0.3274], ["H", 0.0, 0.8333, 0.3274], ["H", 0.0, 0.3333, 0.3274], ["Si", 0.0027, 0.5064, 0.0009], ["Si", 0.1726, 0.8334, 1.0], ["Si", 0.9982, 0.0023, 0.9991], ["Si", 0.1751, 0.3374, 0.9983], ["Si", 0.3308, 0.6617, 0.0014], ["Si", 0.3334, 0.1637, 0.0015], ["Si", 0.5004, 0.4989, 0.0003], ["Si", 0.6661, 0.8341, 0.0008], ["Si", 0.5063, 0.0049, 0.9985], ["Si", 0.6665, 0.3354, 0.0005], ["Si", 0.8289, 0.6634, 0.9984], ["Si", 0.8348, 0.175, 0.0011], ["C", 0.1688, 0.6688, 0.0148], ["C", 0.3371, 1.0, 0.0131], ["C", 0.1664, 0.1666, 0.0124], ["C", 0.3362, 0.4991, 0.014], ["C", 0.4994, 0.8343, 0.0124], ["C", 0.4989, 0.3321, 0.0135], ["C", 0.6671, 0.6676, 0.0131], ["C", 0.833, 0.003, 0.0128], ["C", 0.6665, 0.1699, 0.0139], ["C", 0.8325, 0.5012, 0.0132], ["C", 0.9999, 0.8329, 0.0107], ["C", 0.007, 0.3384, 0.0124], ["Si", 0.167, 0.6671, 0.0533], ["Si", 0.3344, 0.9997, 0.0527], ["Si", 0.1663, 0.1668, 0.0524], ["Si", 0.3336, 0.4994, 0.0529], ["Si", 0.4998, 0.8338, 0.0524], ["Si", 0.4998, 0.333, 0.0529], ["Si", 0.6668, 0.6667, 0.0527], ["Si", 0.8334, 0.0005, 0.0526], ["Si", 0.6661, 0.1672, 0.0529], ["Si", 0.8331, 0.5003, 0.0527], ["Si", 0.9997, 0.8329, 0.0518], ["Si", 0.002, 0.3346, 0.0523], ["C", 0.1667, 0.5, 0.0658], ["C", 0.3333, 0.8333, 0.0658], ["C", 0.1667, 1.0, 0.0658], ["C", 0.3333, 0.3333, 0.0658], ["C", 0.5, 0.6667, 0.0658], ["C", 0.5, 0.1667, 0.0658], ["C", 0.6667, 0.5, 0.0658], ["C", 0.8333, 0.8333, 0.0658], ["C", 0.6667, 1.0, 0.0658], ["C", 0.8333, 0.3333, 0.0658], ["C", 0.0, 0.6667, 0.0658], ["C", 0.0, 0.1667, 0.0658], ["Si", 0.1667, 0.5, 0.1055], ["Si", 0.3333, 0.8333, 0.1055], ["Si", 0.1667, 1.0, 0.1055], ["Si", 0.3333, 0.3333, 0.1055], ["Si", 0.5, 0.6667, 0.1055], ["Si", 0.5, 0.1667, 0.1055], ["Si", 0.6667, 0.5, 0.1055], ["Si", 0.8333, 0.8333, 0.1055], ["Si", 0.6667, 1.0, 0.1055], ["Si", 0.8333, 0.3333, 0.1055], ["Si", 0.0, 0.6667, 0.1055], ["Si", 0.0, 0.1667, 0.1055], ["C", 0.1667, 0.6667, 0.1187], ["C", 0.3333, 0.0, 0.1187], ["C", 0.1667, 0.1667, 0.1187], ["C", 0.3333, 0.5, 0.1187], ["C", 0.5, 0.8333, 0.1187], ["C", 0.5, 0.3333, 0.1187], ["C", 0.6667, 0.6667, 0.1187], ["C", 0.8333, 0.0, 0.1187], ["C", 0.6667, 0.1667, 0.1187], ["C", 0.8333, 0.5, 0.1187], ["C", 0.0, 0.8333, 0.1187], ["C", 0.0, 0.3333, 0.1187], ["Si", 0.1667, 0.6667, 0.1582], ["Si", 0.3333, 0.0, 0.1582], ["Si", 0.1667, 0.1667, 0.1582], ["Si", 0.3333, 0.5, 0.1582], ["Si", 0.5, 0.8333, 0.1582], ["Si", 0.5, 0.3333, 0.1582], ["Si", 0.6667, 0.6667, 0.1582], ["Si", 0.8333, 0.0, 0.1582], ["Si", 0.6667, 0.1667, 0.1582], ["Si", 0.8333, 0.5, 0.1582], ["Si", 0.0, 0.8333, 0.1582], ["Si", 0.0, 0.3333, 0.1582], ["C", 1.0, 0.5, 0.1713], ["C", 0.1667, 0.8333, 0.1713], ["C", 0.0, 0.0, 0.1713], ["C", 0.1667, 0.3333, 0.1713], ["C", 0.3333, 0.6667, 0.1713], ["C", 0.3333, 0.1667, 0.1713], ["C", 0.5, 0.5, 0.1713], ["C", 0.6667, 0.8333, 0.1713], ["C", 0.5, 1.0, 0.1713], ["C", 0.6667, 0.3333, 0.1713], ["C", 0.8333, 0.6667, 0.1713], ["C", 0.8333, 0.1667, 0.1713], ["Si", 1.0, 0.5, 0.2109], ["Si", 0.1667, 0.8333, 0.2109], ["Si", 0.0, 0.0, 0.2109], ["Si", 0.1667, 0.3333, 0.2109], ["Si", 0.3333, 0.6667, 0.2109], ["Si", 0.3333, 0.1667, 0.2109], ["Si", 0.5, 0.5, 0.2109], ["Si", 0.6667, 0.8333, 0.2109], ["Si", 0.5, 1.0, 0.2109], ["Si", 0.6667, 0.3333, 0.2109], ["Si", 0.8333, 0.6667, 0.2109], ["Si", 0.8333, 0.1667, 0.2109], ["C", 0.1667, 0.6667, 0.2241], ["C", 0.3333, 0.0, 0.2241], ["C", 0.1667, 0.1667, 0.2241], ["C", 0.3333, 0.5, 0.2241], ["C", 0.5, 0.8333, 0.2241], ["C", 0.5, 0.3333, 0.2241], ["C", 0.6667, 0.6667, 0.2241], ["C", 0.8333, 0.0, 0.2241], ["C", 0.6667, 0.1667, 0.2241], ["C", 0.8333, 0.5, 0.2241], ["C", 0.0, 0.8333, 0.2241], ["C", 0.0, 0.3333, 0.2241], ["H", 0.1667, 0.6667, 0.2465], ["H", 0.3333, 0.0, 0.2465], ["H", 0.1667, 0.1667, 0.2465], ["H", 0.3333, 0.5, 0.2465], ["H", 0.5, 0.8333, 0.2465], ["H", 0.5, 0.3333, 0.2465], ["H", 0.6667, 0.6667, 0.2465], ["H", 0.8333, 0.0, 0.2465], ["H", 0.6667, 0.1667, 0.2465], ["H", 0.8333, 0.5, 0.2465], ["H", 0.0, 0.8333, 0.2465], ["H", 0.0, 0.3333, 0.2465], ["O", 0.8174, 0.6749, 0.6078], ["Nb", 0.263, 0.3183, 0.86], ["O", 0.4716, 0.3192, 0.9207], ["O", 0.0434, 0.8585, 0.8749], ["O", 0.0871, 0.6202, 0.8662], ["O", 0.6506, 0.8306, 0.6075], ["Nb", 0.6018, 0.7475, 0.7529], ["O", 0.2915, 0.8935, 0.8559], ["O", 0.8423, 0.3869, 0.7301], ["O", 0.2519, 0.1286, 0.8641], ["Nb", 0.9399, 0.6566, 0.8822], ["O", 0.0151, 0.497, 0.608], ["O", 0.6761, 0.3874, 0.6107], ["Nb", 0.2508, 0.4531, 0.744], ["O", 0.0176, 0.0544, 0.7425], ["O", 0.2809, 0.3959, 0.8973], ["O", 0.5227, 0.7601, 0.7883], ["O", 0.2617, 0.2876, 0.7545], ["O", 0.7913, 0.6384, 0.6681], ["Nb", 0.5258, 0.5029, 0.6912], ["O", 0.1709, 0.3305, 0.6078], ["O", 0.2962, 0.7969, 0.7807], ["O", 0.2602, 0.5287, 0.7822], ["Si", 0.3507, 0.6931, 0.7953], ["Nb", 0.1206, 0.8084, 0.7785], ["O", 0.8449, 0.1668, 0.6076], ["O", 0.8939, 0.1743, 0.7135], ["Nb", 0.3145, 0.146, 0.9286], ["O", 0.6014, 0.9183, 0.9139], ["O", 0.1951, 0.8292, 0.9659], ["O", 0.5955, 0.6678, 0.6508], ["O", 0.7356, 0.9341, 0.7398], ["O", 0.6458, 0.7005, 0.7052], ["Si", 0.2214, 0.9716, 0.8741], ["O", 0.8933, 0.9253, 0.6963], ["O", 0.1108, 0.3226, 0.8408], ["O", 0.1876, 0.6676, 0.6554], ["O", 0.5055, 0.4926, 0.9662], ["Nb", 0.8813, 0.5696, 0.8105], ["O", 0.0952, 0.4532, 0.9285], ["O", 0.862, 0.8667, 0.9191], ["O", 0.5054, 0.4992, 0.6079], ["O", 0.9904, 0.009, 0.965], ["Nb", 0.0016, 0.2853, 0.8054], ["Nb", 0.1553, 0.5083, 0.6361], ["O", 0.1146, 0.4453, 0.7176], ["Nb", 0.6641, 0.7998, 0.9276], ["O", 0.5008, 0.3835, 0.6578], ["Nb", 0.6967, 0.1086, 0.9365], ["Si", 0.8865, 0.0231, 0.7221], ["O", 0.0045, 0.3182, 0.6512], ["O", 0.8291, 0.1532, 0.812], ["O", 0.9659, 0.4542, 0.8106], ["O", 0.6666, 0.8359, 0.966], ["Si", 0.2071, 0.7293, 0.8434], ["O", 0.2055, 0.3453, 0.9643], ["Nb", 0.3068, 0.3032, 0.6365], ["Nb", 0.2748, 0.4844, 0.9314], ["O", 0.0096, 0.5405, 0.9678], ["Si", 0.9545, 0.327, 0.7302], ["O", 0.357, 0.4306, 0.7085], ["Nb", 0.9482, 0.1307, 0.6359], ["Nb", 0.7956, 0.5301, 0.742], ["O", 0.104, 0.7341, 0.8185], ["Nb", 0.1604, 0.6676, 0.9417], ["O", 0.0186, 0.6505, 0.7557], ["O", 0.6268, 0.4476, 0.7161], ["O", 0.0503, 0.6975, 0.9159], ["O", 0.4799, 0.9935, 0.6086], ["O", 0.7811, 0.9709, 0.6514], ["O", 0.1301, 0.117, 0.9194], ["O", 0.3111, 0.6497, 0.6083], ["O", 0.3254, 0.9912, 0.66], ["O", 0.333, 0.1919, 0.6077], ["O", 0.1829, 0.8381, 0.6088], ["Si", 0.9665, 0.0325, 0.9321], ["O", 0.4131, 0.6456, 0.7382], ["O", 0.823, 0.5753, 0.8476], ["O", 0.7764, 0.5514, 0.9071], ["O", 0.2978, 0.995, 0.9055], ["O", 0.0858, 0.1604, 0.7954], ["O", 0.8249, 0.1975, 0.9681], ["O", 0.3184, 0.6871, 0.8291], ["O", 0.3193, 0.6781, 0.9196], ["Si", 0.8145, 0.7491, 0.6945], ["O", 0.7958, 0.6401, 0.964], ["O", 0.56, 0.607, 0.9198], ["O", 0.9293, 0.754, 0.7936], ["O", 0.3013, 0.4661, 0.6518], ["O", 0.1429, 0.1663, 0.6533], ["O", 0.4207, 0.4297, 0.8428], ["O", 0.6613, 0.3528, 0.966], ["O", 0.8864, 0.6987, 0.7186], ["O", 0.1929, 0.0082, 0.7703], ["O", 0.5313, 0.0245, 0.9645], ["Nb", 0.3342, 0.8708, 0.6377], ["O", 0.9906, 0.0211, 0.6081], ["O", 0.8779, 0.1102, 0.9239], ["Si", 0.6239, 0.8285, 0.641], ["Si", 0.139, 0.1274, 0.7665], ["O", 0.7518, 0.4663, 0.7806], ["O", 0.6801, 0.636, 0.7581], ["O", 0.3089, 0.6358, 0.9679], ["O", 0.3275, 0.1441, 0.9669], ["Nb", 0.6521, 0.485, 0.9399], ["Nb", 0.6767, 0.5455, 0.632], ["O", 0.016, 0.3203, 0.7614], ["O", 0.495, 0.848, 0.6527], ["O", 0.6836, 0.2356, 0.9166]]}, "structure_after_r2scan": {"lattice_angstrom": [[9.228, 5.328, 0.0], [-9.228, 5.328, 0.0], [0.0, 0.0, 47.748]], "sites_fractional": [["Si", 0.0033, 0.5022, 0.574], ["Si", 0.1705, 0.8359, 0.5754], ["Si", 0.998, 0.0046, 0.5742], ["Si", 0.166, 0.3324, 0.5727], ["Si", 0.3299, 0.6657, 0.574], ["Si", 0.3326, 0.1698, 0.5733], ["Si", 0.4996, 0.501, 0.5735], ["Si", 0.6641, 0.837, 0.5733], ["Si", 0.4972, 0.0013, 0.5748], ["Si", 0.6676, 0.3413, 0.5758], ["Si", 0.8343, 0.6706, 0.5736], ["Si", 0.8334, 0.1687, 0.573], ["C", 0.1665, 0.6689, 0.5604], ["C", 0.333, 0.0034, 0.5609], ["C", 0.1655, 0.1671, 0.5601], ["C", 0.3335, 0.5004, 0.5609], ["C", 0.4968, 0.834, 0.5609], ["C", 0.5012, 0.3358, 0.5608], ["C", 0.6662, 0.669, 0.5611], ["C", 0.8313, 0.0012, 0.5601], ["C", 0.6659, 0.1713, 0.5626], ["C", 0.8353, 0.5033, 0.5617], ["C", 0.0016, 0.837, 0.5625], ["C", 0.0006, 0.3347, 0.5603], ["Si", 0.1667, 0.6672, 0.5214], ["Si", 0.3331, 0.0002, 0.5216], ["Si", 0.1662, 0.1664, 0.521], ["Si", 0.3334, 0.5, 0.5212], ["Si", 0.4989, 0.8333, 0.5215], ["Si", 0.5005, 0.3335, 0.5214], ["Si", 0.6663, 0.6669, 0.5213], ["Si", 0.833, 0.0001, 0.5211], ["Si", 0.6661, 0.1677, 0.522], ["Si", 0.8337, 0.5003, 0.5217], ["Si", 0.0006, 0.834, 0.5219], ["Si", 0.0003, 0.3336, 0.5211], ["C", 0.1667, 0.5, 0.5081], ["C", 0.3333, 0.8333, 0.5081], ["C", 0.1667, 1.0, 0.5081], ["C", 0.3333, 0.3333, 0.5081], ["C", 0.5, 0.6667, 0.5081], ["C", 0.5, 0.1667, 0.5081], ["C", 0.6667, 0.5, 0.5081], ["C", 0.8333, 0.8333, 0.5081], ["C", 0.6667, 1.0, 0.5081], ["C", 0.8333, 0.3333, 0.5081], ["C", 0.0, 0.6667, 0.5081], ["C", 0.0, 0.1667, 0.5081], ["Si", 0.1667, 0.5, 0.4685], ["Si", 0.3333, 0.8333, 0.4685], ["Si", 0.1667, 1.0, 0.4685], ["Si", 0.3333, 0.3333, 0.4685], ["Si", 0.5, 0.6667, 0.4685], ["Si", 0.5, 0.1667, 0.4685], ["Si", 0.6667, 0.5, 0.4685], ["Si", 0.8333, 0.8333, 0.4685], ["Si", 0.6667, 1.0, 0.4685], ["Si", 0.8333, 0.3333, 0.4685], ["Si", 0.0, 0.6667, 0.4685], ["Si", 0.0, 0.1667, 0.4685], ["C", 0.1667, 0.6667, 0.4553], ["C", 0.3333, 0.0, 0.4553], ["C", 0.1667, 0.1667, 0.4553], ["C", 0.3333, 0.5, 0.4553], ["C", 0.5, 0.8333, 0.4553], ["C", 0.5, 0.3333, 0.4553], ["C", 0.6667, 0.6667, 0.4553], ["C", 0.8333, 0.0, 0.4553], ["C", 0.6667, 0.1667, 0.4553], ["C", 0.8333, 0.5, 0.4553], ["C", 0.0, 0.8333, 0.4553], ["C", 0.0, 0.3333, 0.4553], ["Si", 0.1667, 0.6667, 0.4157], ["Si", 0.3333, 0.0, 0.4157], ["Si", 0.1667, 0.1667, 0.4157], ["Si", 0.3333, 0.5, 0.4157], ["Si", 0.5, 0.8333, 0.4157], ["Si", 0.5, 0.3333, 0.4157], ["Si", 0.6667, 0.6667, 0.4157], ["Si", 0.8333, 0.0, 0.4157], ["Si", 0.6667, 0.1667, 0.4157], ["Si", 0.8333, 0.5, 0.4157], ["Si", 0.0, 0.8333, 0.4157], ["Si", 0.0, 0.3333, 0.4157], ["C", 1.0, 0.5, 0.4027], ["C", 0.1667, 0.8333, 0.4027], ["C", 0.0, 0.0, 0.4027], ["C", 0.1667, 0.3333, 0.4027], ["C", 0.3333, 0.6667, 0.4027], ["C", 0.3333, 0.1667, 0.4027], ["C", 0.5, 0.5, 0.4027], ["C", 0.6667, 0.8333, 0.4027], ["C", 0.5, 1.0, 0.4027], ["C", 0.6667, 0.3333, 0.4027], ["C", 0.8333, 0.6667, 0.4027], ["C", 0.8333, 0.1667, 0.4027], ["Si", 1.0, 0.5, 0.363], ["Si", 0.1667, 0.8333, 0.363], ["Si", 0.0, 0.0, 0.363], ["Si", 0.1667, 0.3333, 0.363], ["Si", 0.3333, 0.6667, 0.363], ["Si", 0.3333, 0.1667, 0.363], ["Si", 0.5, 0.5, 0.363], ["Si", 0.6667, 0.8333, 0.363], ["Si", 0.5, 1.0, 0.363], ["Si", 0.6667, 0.3333, 0.363], ["Si", 0.8333, 0.6667, 0.363], ["Si", 0.8333, 0.1667, 0.363], ["C", 0.1667, 0.6667, 0.3498], ["C", 0.3333, 0.0, 0.3498], ["C", 0.1667, 0.1667, 0.3498], ["C", 0.3333, 0.5, 0.3498], ["C", 0.5, 0.8333, 0.3498], ["C", 0.5, 0.3333, 0.3498], ["C", 0.6667, 0.6667, 0.3498], ["C", 0.8333, 0.0, 0.3498], ["C", 0.6667, 0.1667, 0.3498], ["C", 0.8333, 0.5, 0.3498], ["C", 0.0, 0.8333, 0.3498], ["C", 0.0, 0.3333, 0.3498], ["H", 0.1667, 0.6667, 0.3274], ["H", 0.3333, 0.0, 0.3274], ["H", 0.1667, 0.1667, 0.3274], ["H", 0.3333, 0.5, 0.3274], ["H", 0.5, 0.8333, 0.3274], ["H", 0.5, 0.3333, 0.3274], ["H", 0.6667, 0.6667, 0.3274], ["H", 0.8333, 0.0, 0.3274], ["H", 0.6667, 0.1667, 0.3274], ["H", 0.8333, 0.5, 0.3274], ["H", 0.0, 0.8333, 0.3274], ["H", 0.0, 0.3333, 0.3274], ["Si", 0.0013, 0.5027, 0.0009], ["Si", 0.1711, 0.8305, 0.9999], ["Si", 0.9991, 0.9989, 0.9995], ["Si", 0.1729, 0.3336, 0.9986], ["Si", 0.3295, 0.6585, 0.0011], ["Si", 0.3319, 0.1609, 0.0015], ["Si", 0.4986, 0.4957, 0.0003], ["Si", 0.6663, 0.8313, 0.0003], ["Si", 0.5038, 0.0011, 0.9989], ["Si", 0.6652, 0.3316, 0.0006], ["Si", 0.8282, 0.6601, 0.9989], ["Si", 0.8342, 0.1709, 0.0005], ["C", 0.1678, 0.666, 0.0145], ["C", 0.3356, 0.9972, 0.0131], ["C", 0.1657, 0.164, 0.0127], ["C", 0.3351, 0.4968, 0.0139], ["C", 0.4988, 0.8311, 0.012], ["C", 0.498, 0.3295, 0.0134], ["C", 0.666, 0.6649, 0.0129], ["C", 0.8331, 0.0002, 0.0125], ["C", 0.6663, 0.1665, 0.0136], ["C", 0.8317, 0.4979, 0.0133], ["C", 0.9993, 0.8297, 0.0109], ["C", 0.0047, 0.335, 0.0122], ["Si", 0.1669, 0.6667, 0.0532], ["Si", 0.3341, 0.9992, 0.0527], ["Si", 0.1663, 0.1665, 0.0526], ["Si", 0.3335, 0.4991, 0.0529], ["Si", 0.4996, 0.8331, 0.0523], ["Si", 0.4995, 0.3325, 0.0529], ["Si", 0.6664, 0.6662, 0.0526], ["Si", 0.8332, 0.0001, 0.0525], ["Si", 0.6661, 0.1666, 0.0528], ["Si", 0.8328, 0.4997, 0.0528], ["Si", 0.9995, 0.8321, 0.052], ["Si", 0.0015, 0.3339, 0.0523], ["C", 0.1667, 0.5, 0.0658], ["C", 0.3333, 0.8333, 0.0658], ["C", 0.1667, 1.0, 0.0658], ["C", 0.3333, 0.3333, 0.0658], ["C", 0.5, 0.6667, 0.0658], ["C", 0.5, 0.1667, 0.0658], ["C", 0.6667, 0.5, 0.0658], ["C", 0.8333, 0.8333, 0.0658], ["C", 0.6667, 1.0, 0.0658], ["C", 0.8333, 0.3333, 0.0658], ["C", 0.0, 0.6667, 0.0658], ["C", 0.0, 0.1667, 0.0658], ["Si", 0.1667, 0.5, 0.1055], ["Si", 0.3333, 0.8333, 0.1055], ["Si", 0.1667, 1.0, 0.1055], ["Si", 0.3333, 0.3333, 0.1055], ["Si", 0.5, 0.6667, 0.1055], ["Si", 0.5, 0.1667, 0.1055], ["Si", 0.6667, 0.5, 0.1055], ["Si", 0.8333, 0.8333, 0.1055], ["Si", 0.6667, 1.0, 0.1055], ["Si", 0.8333, 0.3333, 0.1055], ["Si", 0.0, 0.6667, 0.1055], ["Si", 0.0, 0.1667, 0.1055], ["C", 0.1667, 0.6667, 0.1187], ["C", 0.3333, 0.0, 0.1187], ["C", 0.1667, 0.1667, 0.1187], ["C", 0.3333, 0.5, 0.1187], ["C", 0.5, 0.8333, 0.1187], ["C", 0.5, 0.3333, 0.1187], ["C", 0.6667, 0.6667, 0.1187], ["C", 0.8333, 0.0, 0.1187], ["C", 0.6667, 0.1667, 0.1187], ["C", 0.8333, 0.5, 0.1187], ["C", 0.0, 0.8333, 0.1187], ["C", 0.0, 0.3333, 0.1187], ["Si", 0.1667, 0.6667, 0.1582], ["Si", 0.3333, 0.0, 0.1582], ["Si", 0.1667, 0.1667, 0.1582], ["Si", 0.3333, 0.5, 0.1582], ["Si", 0.5, 0.8333, 0.1582], ["Si", 0.5, 0.3333, 0.1582], ["Si", 0.6667, 0.6667, 0.1582], ["Si", 0.8333, 0.0, 0.1582], ["Si", 0.6667, 0.1667, 0.1582], ["Si", 0.8333, 0.5, 0.1582], ["Si", 0.0, 0.8333, 0.1582], ["Si", 0.0, 0.3333, 0.1582], ["C", 1.0, 0.5, 0.1713], ["C", 0.1667, 0.8333, 0.1713], ["C", 0.0, 0.0, 0.1713], ["C", 0.1667, 0.3333, 0.1713], ["C", 0.3333, 0.6667, 0.1713], ["C", 0.3333, 0.1667, 0.1713], ["C", 0.5, 0.5, 0.1713], ["C", 0.6667, 0.8333, 0.1713], ["C", 0.5, 1.0, 0.1713], ["C", 0.6667, 0.3333, 0.1713], ["C", 0.8333, 0.6667, 0.1713], ["C", 0.8333, 0.1667, 0.1713], ["Si", 1.0, 0.5, 0.2109], ["Si", 0.1667, 0.8333, 0.2109], ["Si", 0.0, 0.0, 0.2109], ["Si", 0.1667, 0.3333, 0.2109], ["Si", 0.3333, 0.6667, 0.2109], ["Si", 0.3333, 0.1667, 0.2109], ["Si", 0.5, 0.5, 0.2109], ["Si", 0.6667, 0.8333, 0.2109], ["Si", 0.5, 1.0, 0.2109], ["Si", 0.6667, 0.3333, 0.2109], ["Si", 0.8333, 0.6667, 0.2109], ["Si", 0.8333, 0.1667, 0.2109], ["C", 0.1667, 0.6667, 0.2241], ["C", 0.3333, 0.0, 0.2241], ["C", 0.1667, 0.1667, 0.2241], ["C", 0.3333, 0.5, 0.2241], ["C", 0.5, 0.8333, 0.2241], ["C", 0.5, 0.3333, 0.2241], ["C", 0.6667, 0.6667, 0.2241], ["C", 0.8333, 0.0, 0.2241], ["C", 0.6667, 0.1667, 0.2241], ["C", 0.8333, 0.5, 0.2241], ["C", 0.0, 0.8333, 0.2241], ["C", 0.0, 0.3333, 0.2241], ["H", 0.1667, 0.6667, 0.2465], ["H", 0.3333, 0.0, 0.2465], ["H", 0.1667, 0.1667, 0.2465], ["H", 0.3333, 0.5, 0.2465], ["H", 0.5, 0.8333, 0.2465], ["H", 0.5, 0.3333, 0.2465], ["H", 0.6667, 0.6667, 0.2465], ["H", 0.8333, 0.0, 0.2465], ["H", 0.6667, 0.1667, 0.2465], ["H", 0.8333, 0.5, 0.2465], ["H", 0.0, 0.8333, 0.2465], ["H", 0.0, 0.3333, 0.2465], ["O", 0.8173, 0.6658, 0.6087], ["Nb", 0.2554, 0.2819, 0.8624], ["O", 0.4656, 0.2996, 0.9202], ["O", 0.0415, 0.8297, 0.8727], ["O", 0.0775, 0.5874, 0.8677], ["O", 0.6607, 0.8443, 0.6069], ["Nb", 0.5802, 0.6656, 0.7562], ["O", 0.2834, 0.8557, 0.8549], ["O", 0.8361, 0.3287, 0.7343], ["O", 0.2613, 0.1004, 0.8647], ["Nb", 0.9317, 0.6302, 0.8826], ["O", 0.0174, 0.4989, 0.6079], ["O", 0.671, 0.3797, 0.6102], ["Nb", 0.2335, 0.3753, 0.7477], ["O", 0.0102, 0.9963, 0.7406], ["O", 0.2779, 0.3849, 0.8973], ["O", 0.5049, 0.6811, 0.7917], ["O", 0.2435, 0.2138, 0.7615], ["O", 0.7551, 0.563, 0.6728], ["Nb", 0.5189, 0.4109, 0.6979], ["O", 0.1666, 0.3281, 0.6077], ["O", 0.2852, 0.7244, 0.7818], ["O", 0.2391, 0.454, 0.7863], ["Si", 0.3336, 0.6192, 0.7983], ["Nb", 0.1129, 0.7344, 0.7762], ["O", 0.8444, 0.1705, 0.6071], ["O", 0.858, 0.0999, 0.7183], ["Nb", 0.3182, 0.124, 0.9287], ["O", 0.5917, 0.9027, 0.9144], ["O", 0.1923, 0.8252, 0.9655], ["O", 0.6476, 0.6926, 0.6493], ["O", 0.7247, 0.8522, 0.7449], ["O", 0.6089, 0.6129, 0.7091], ["Si", 0.2207, 0.9391, 0.8741], ["O", 0.8503, 0.8546, 0.6971], ["O", 0.086, 0.2421, 0.8434], ["O", 0.1912, 0.6686, 0.6555], ["O", 0.5022, 0.4864, 0.9659], ["Nb", 0.875, 0.4989, 0.8135], ["O", 0.0861, 0.4384, 0.9286], ["O", 0.8785, 0.8457, 0.9196], ["O", 0.5032, 0.4966, 0.6088], ["O", 0.9992, 0.0016, 0.9654], ["Nb", 0.9785, 0.2032, 0.8079], ["Nb", 0.1587, 0.5113, 0.6356], ["O", 0.0983, 0.3604, 0.7206], ["Nb", 0.6809, 0.8043, 0.9268], ["O", 0.4874, 0.3585, 0.659], ["Nb", 0.6866, 0.09, 0.9372], ["Si", 0.8619, 0.9522, 0.7244], ["O", 0.0073, 0.3229, 0.6513], ["O", 0.8017, 0.087, 0.8148], ["O", 0.9606, 0.3886, 0.815], ["O", 0.6705, 0.8325, 0.9654], ["Si", 0.1958, 0.6877, 0.8441], ["O", 0.2014, 0.3388, 0.9647], ["Nb", 0.3026, 0.3004, 0.6362], ["Nb", 0.2647, 0.4707, 0.9314], ["O", 0.0081, 0.5338, 0.9675], ["Si", 0.9355, 0.256, 0.734], ["O", 0.3476, 0.3448, 0.7149], ["Nb", 0.9512, 0.1382, 0.6348], ["Nb", 0.8008, 0.4793, 0.7473], ["O", 0.0893, 0.6801, 0.818], ["Nb", 0.1587, 0.662, 0.9422], ["O", 0.0277, 0.582, 0.7515], ["O", 0.6317, 0.3703, 0.7215], ["O", 0.0429, 0.6807, 0.9158], ["O", 0.4847, 0.9952, 0.6085], ["O", 0.7902, 0.9847, 0.6525], ["O", 0.1362, 0.105, 0.9191], ["O", 0.3139, 0.6498, 0.6081], ["O", 0.34, 0.9911, 0.6603], ["O", 0.3291, 0.1899, 0.6074], ["O", 0.1888, 0.8389, 0.6091], ["Si", 0.9732, 0.0117, 0.9324], ["O", 0.3896, 0.5681, 0.7417], ["O", 0.8155, 0.5286, 0.8488], ["O", 0.7684, 0.5294, 0.9075], ["O", 0.29, 0.9621, 0.906], ["O", 0.0368, 0.0601, 0.7962], ["O", 0.8239, 0.1872, 0.967], ["O", 0.3005, 0.6317, 0.8316], ["O", 0.3084, 0.6638, 0.9189], ["Si", 0.7808, 0.6801, 0.6975], ["O", 0.7949, 0.6325, 0.9643], ["O", 0.5753, 0.6103, 0.9201], ["O", 0.911, 0.6613, 0.7868], ["O", 0.3032, 0.4658, 0.6511], ["O", 0.1409, 0.1656, 0.6536], ["O", 0.3941, 0.394, 0.8408], ["O", 0.6589, 0.3448, 0.9659], ["O", 0.8599, 0.6451, 0.7232], ["O", 0.1708, 0.9324, 0.7704], ["O", 0.5233, 0.0186, 0.9644], ["Nb", 0.3427, 0.8699, 0.6371], ["O", 0.9908, 0.0235, 0.608], ["O", 0.8584, 0.0622, 0.925], ["Si", 0.6417, 0.8378, 0.6405], ["Si", 0.1125, 0.0483, 0.7681], ["O", 0.7459, 0.3896, 0.7845], ["O", 0.6473, 0.5457, 0.7621], ["O", 0.3049, 0.6298, 0.9675], ["O", 0.3236, 0.1389, 0.9669], ["Nb", 0.6505, 0.4806, 0.9411], ["Nb", 0.6725, 0.5362, 0.6322], ["O", 0.9974, 0.2488, 0.7652], ["O", 0.5017, 0.8392, 0.6518], ["O", 0.6765, 0.2131, 0.9157]]}, "definitions": "The barrier for holes is the channel's valence edge less the insulator's, and that for electrons is the insulator's conduction edge less the channel's. By our own rule, the glass's valence edge passes over one filled level for every 20 anions, which in oxides usually puts it 0.2 to 0.7 eV under the highest, and with nitrogen can put it further. Its conduction edge passes over up to as many empty levels that are spread over fewer than ten atoms.", "run_times": ["r²SCAN and HSE06 on the channel's crystal (8 atoms): 8 s on 16 vCPUs (Intel Xeon).", "melt, quench and vibrations of the glass with PET-MAD, 6 runs (104 atoms): 1,826 to 2,383 s each on 4 vCPUs (AMD EPYC, Intel Xeon).", "r²SCAN relaxation of the glass in the DFT code, 6 runs (104 atoms): 190 to 416 s each on 16 vCPUs (AMD EPYC).", "levels of the glass in the DFT code, once with HSE06 and twice with dielectric-dependent PBE0, 6 runs (104 atoms): 345 to 528 s each on 16 vCPUs (AMD EPYC).", "melt and quench of the insulator on the channel with PET-MAD, 10 runs (277 atoms): 745 to 1,932 s each on 16 vCPUs (AMD EPYC, Intel Xeon).", "r²SCAN relaxation of the stack in the DFT code, 10 runs (373 atoms): 228 to 494 s each on 16 vCPUs (AMD EPYC, Intel Xeon)."]}